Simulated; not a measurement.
{"formula": "Cd3TeS2", "space_group": "Fdd2", "property": "point defect", "of": {"defect": "N on S's site", "site": ["S", "8a", 0, 0, 0.6361]}, "method": {"name": "r²SCAN+rVV10 supercell at one k-point, searched from several starting structures in PBEsol, corrected for its size, and set against HSE06's band edges", "program": "VASP 6.6.1, with our DFT code for the band edges and the permittivity, and pydefect 0.10.1 for the correction", "known_error": "Twenty-four acceptors' levels were 0.26 eV from measured ones on average, and mostly too deep, and localised holes were up to 0.8 eV too deep; formation energies were 0.5 eV off for Schottky and Frenkel pairs, nearly all in halides, and a like calculation of neutral oxygen vacancies was 0.8 eV off."}, "notes": ["Charges from +3 to −1 were calculated, in a supercell of 72 atoms whose images lie 12.1 Å apart. There, at one mean-value k-point, away from Γ, VASP relaxed 20 defect structures with PBEsol, and then, with r²SCAN+rVV10, the best at each charge that the defect held. A relaxation stops, often at its first step in the second functional, once it is predicted to gain under 4 meV more in the first or 8 meV in the second, and that gain is counted. One that runs out of steps may have up to 50 meV left. The size correction (after Kumagai and Oba) uses a static permittivity of 9.8 to 9.9 by axis. Of three sites it is on the one that is lowest at a charge of −1, by 0.04 and 0.10 eV in PBEsol. Its other charges were started only there, and on another site its levels may differ.", "N₂ is taken as no richer than at 1000 K and 1 bar, and all else is at 0 K.", "Only the nearest neighbours are listed, so longer bonds may be left out.", "The remaining notes are on the crystal's structure and ground state.", "Without spin–orbit coupling, a narrow gap in r²SCAN+rVV10 of a compound of Sb, Te, Hg or Tl can be too wide as well as too narrow."], "caution": "Some of these results are doubtful; see the notes after them.", "structure": {"cell": {"a": 8.579, "b": 25.74, "c": 12.114}, "sites": [["Cd", "16b", 0.0005, 0.2406, 0], ["Cd", "16b", 0.0184, 0.4186, 0.5164], ["Cd", "16b", 0.0182, 0.0783, 0.511], ["Te", "16b", 0.0017, 0.3295, 0.1331], ["S", "8a", 0, 0, 0.1355], ["S", "8a", 0, 0, 0.6361], ["S", "16b", 0.0006, 0.164, 0.1334]], "relaxed_in": "r²SCAN+rVV10", "starting_structure": "a calculated one from the Alexandria database"}, "values": {"host_band_gap_eV": 1.67, "stable_charges": [0, -1], "further_charges_may_be_stable": true, "transition_levels": [{"charges": "0/-1", "above_valence_band_eV": 0.34, "below_conduction_band_eV": 1.33}], "formation_energy_with_fermi_level_at_valence_band_top_eV": {"+2": 3.46, "+1": 3.66, "0": 3.23, "-1": 3.58}, "formation_energy_with_fermi_level_in_mid_gap_eV": 2.74, "growth_for_these_energies": {"favours_the_defect": "most", "chemical_potentials_from_elements_at_0_K_eV": {"N": -1.03, "S": -1.57}, "in_equilibrium_with": ["the phases into which the crystal would decompose, in its place", "elemental Cd", "N₂ gas at 1000 K and 1 bar", "solid CdS from the Materials Project"]}, "unpaired_electrons": {"0": 1, "-1": 0}}, "ground_state": {"method": "r²SCAN+rVV10", "program": "our DFT code", "energy_above_hull_meV_per_atom": 23, "magnetic_order": "none"}, "notes_on_the_results": {"notes": ["Aligned by the mean electrostatic potential, HSE06's valence-band top lies 0.28 eV below r²SCAN+rVV10's, and its conduction-band bottom 0.22 eV above r²SCAN+rVV10's, whose gap is 1.17 eV with the supercell's settings. These values leave out spin–orbit coupling, which narrows the ground state's gap by 0.10 eV. Unless it is said below, a deep level stays put while those edges move, so its depth changes by that edge's shift.", "At the level (0/−1) the hole is localised on and around one N (one with 4 Cd neighbours), though it is at the point of spreading. Its energy is taken from the orbital that it empties, in the distorted cell with that orbital filled, since r²SCAN would spread it out, and moves with the valence-band top from r²SCAN to HSE06. In our tests holes that spread this far over their neighbours came out 0.2 to 0.3 eV too deep in a cell of the usual size. So this acceptor may really be shallow. It isn't known whether the defect can turn positive, since no starting structure put a second hole into the first one's distortion.", "At a charge of −1, it has 4 Cd at 2.17 Å, where S had 4 Cd at 2.53 to 2.56 Å. At a charge of 0 the defect has the localised hole. 24% of its orbital is on one N, with 17% in all on two Te nearby. The N's 4 bonds to Cd, of 2.17 Å, change by between −0.02 and +0.05 Å.", "At a charge of +1 it or the atoms near it can rearrange, but the best such structure that was found misses being stable by 0.43 eV where it comes nearest: it has 1 S at 1.79 Å and 3 Cd at 2.21 to 2.26 Å, where S had 4 Cd at 2.53 to 2.56 Å (of which 1 Cd is now 4.67 Å away), and lies 1.4 Å off the site, and one S atom has moved 1.3 Å towards the defect's site.", "These energies put the crystal 23 meV per atom above its competing phases of other formulas, which is within the functional's error, so it is taken as level with them, which narrows the chemical potentials' range or fixes them.", "The following capture's numbers are only for information, and aren't settled, since the carrier is loosely trapped, and in GaN such a one's emission came out 0.8 eV too low. At a charge of 0 the defect can capture an electron from the conduction-band bottom, which frees 1.33 eV. The atoms then move, by 2.3 amu^½ Å in mass-weighted distance, and give 0.14 eV to phonons, so the emission peaks at 1.19 eV. Of that relaxation, 0.07 eV is the correction for the cell's size, mostly for the ions' polarisation beyond it. The motion and its forces are only those within the cell. They relax too little within the cell for the phonons' energy to be told from noise, but by a classical estimate the band is 0.20 eV wide at half its height at 300 K. As it came, that energy is 33 meV, for a Huang–Rhys factor of 4.4, which is only for information. The two states' parabolas cross 2.4 eV up, which is the classical barrier to capture without light. Any error in HSE06's gap passes into these energies."]}, "run_times": {"this_property": ["Our DFT code, r²SCAN single point (24 atoms, 15 k-points): 34 s on 4 vCPUs (AMD EPYC).", "Our DFT code, r²SCAN single point (24 atoms, 75 k-points): 25 s on 16 vCPUs (AMD EPYC).", "Our DFT code, r²SCAN single point with band energies (24 atoms, 15 k-points, bands at 33 k-points): 31 s on 16 vCPUs (AMD EPYC).", "Our DFT code, r²SCAN single point with band energies (24 atoms, 15 k-points, bands at 4 k-points): 37 s on 4 vCPUs (AMD EPYC).", "Our DFT code, HSE06 single point (24 atoms, 32 k-points): 5.4 min on 32 vCPUs (AMD EPYC).", "Our DFT code, r²SCAN single point with band energies (24 atoms, 32 k-points, bands at 4 k-points): 42 s on 4 vCPUs (AMD EPYC).", "Our DFT code, r²SCAN DFPT Γ-point phonons, permittivity and Born charges with their ground state (24 atoms, 48 k-points, further k-points of its own for the field's response): 7.0 min on 16 vCPUs (AMD EPYC).", "pydefect, finite-size charge corrections, 25 runs: 2 to 3 s each on 4 vCPUs (Intel Xeon), summing to 53 s.", "Its runs, timed or not, include those on the perfect crystal, and any on an element, but not those behind its hull of competing phases."]}}